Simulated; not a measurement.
{"formula": "BaZrGe3O9", "space_group": "P-6c2", "property": "surface energy and band edges", "of": {"face": "(1 1 -2 0)", "termination": "O, with Ge at 0.11 Å, half a plane of Ge2O6 at 0.62 Å and 2 O at 1.37 Å beneath it as cut"}, "method": {"name": "r²SCAN on a slab", "program": "dft"}, "notes": ["The cut isn't flat, but goes round some atoms.", "The slab is bare and stoichiometric. A learned potential (PET-OMat) chose its cut and starting positions, from which r²SCAN relaxed it, with its middle held.", "The remaining notes are on the crystal's structure and ground state.", "The gap in r²SCAN is typically 20 to 30% too narrow, by our tests."], "caution": "Some of these results are doubtful; see the notes after them.", "structure": {"cell": {"a": 6.947, "c": 10.492}, "sites": [["Ba", "2a", 0, 0, 0], ["Zr", "2c", "1/3", "2/3", 0], ["Ge", "6k", 0.4386, 0.0428, 0.25], ["O", "6k", 0.4021, 0.2772, 0.25], ["O", "12l", 0.0979, 0.4059, 0.1118]], "relaxed_in": "r²SCAN", "starting_structure": "a calculated one from the Open Quantum Materials Database", "slab": {"atoms": 140, "thickness_A": 17.4, "surface_cell": {"a": 10.49, "b": 12.03, "gamma": 90.0}}}, "values": {"surface_energy_J_per_m2": null, "ionisation_energy_eV": null, "electron_affinity_eV": null}, "ground_state": {"method": "r²SCAN", "program": "dft", "energy_above_hull_meV_per_atom": 12, "magnetic_order": "none"}, "notes_on_the_results": {"notes": ["More than 3.5 Å below the face, neighbouring atoms move 0.9 Å against each other as the slab relaxes, so it may no longer be a piece of this crystal. So its figures are unreliable, and none is given as a value.", "The cut breaks 6.3 Ba–O (2.81 Å) and 6.3 Ge–O (1.76 to 1.77 Å) bonds per nm², for the two new faces together."], "on_the_method": {"known_error": "None applies, since it gives no value."}}, "run_times": {"this_property": ["The learned potential PET-OMat, first guess at the structure, which DFT may not use (28 atoms): 8 s on 4 vCPUs (Intel Xeon).", "The learned potential PET-OMat, screening and relaxations of candidate slabs, 5 runs: from 3.2 min (at most 128 atoms, 1 face) to 9.9 min (at most 128 atoms, 9 faces) on 16 vCPUs, summing to 30 min.", "r²SCAN single point, 18 runs: from 12 s (56 atoms, 2 k-points, cell with vacuum) to 8.8 min (140 atoms, 32 k-points, cell with vacuum) on 16 vCPUs, summing to 42 min.", "r²SCAN single point, 2 runs (28 atoms): 32 s (24 k-points) and 40 s (30 k-points) on 4 vCPUs (Intel Xeon).", "r²SCAN single point, 4 runs: from 37 s (28 atoms, 28 k-points) to 3.0 min (56 atoms, 15 k-points, cell with vacuum) on 4 vCPUs (Intel Xeon), summing to 6.8 min.", "r²SCAN relaxation in a fixed cell (56 atoms, 6 k-points, cell with vacuum, 18 steps): 9.6 min on 4 vCPUs (AMD EPYC).", "r²SCAN relaxation in a fixed cell, 6 runs (cell with vacuum): from 42 s (56 atoms, 6 k-points, 8 steps) to 3.3 min (84 atoms, 12 k-points, 12 steps) on 16 vCPUs (AMD EPYC), summing to 12 min.", "r²SCAN single point with band energies, 3 runs (cell with vacuum): from 89 s (84 atoms, 6 k-points, bands at 17 k-points) to 5.7 min (84 atoms, 48 k-points, bands at 14 k-points) on 16 vCPUs (AMD EPYC), summing to 11 min.", "r²SCAN single point with band energies (28 atoms, 18 k-points, bands at 1 k-point): 20 s on 4 vCPUs (Intel Xeon).", "HSE06 single point with band energies (28 atoms, 18 k-points, bands at 1 k-point): 28 s on 16 vCPUs (AMD EPYC).", "HSE06 single point (56 atoms, 2 k-points, cell with vacuum): 56 s on 16 vCPUs (AMD EPYC).", "Together these used 27 vCPU-hours.", "These runs were for 6 cuts of its faces together."]}}